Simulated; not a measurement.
{"formula": "LaAg2Bi2", "space_group": "Cmcm", "property": "electric field gradients and quadrupole couplings", "method": {"name": "r²SCAN+rVV10", "program": "dft", "known_error": "In our tests on 74 crystals, 83 quadrupole couplings of various elements lay typically 10% from the measured ones, and within 25% four times in five, though small ones can be far off."}, "notes": ["The gradients are for atoms at rest. Vzz is the tensor's principal value of largest size. A coupling is the size of eQVzz/h, for the isotope's tabulated quadrupole moment Q (Stone, IAEA, INDC(NDS)-0833, 2021, and for Bi arXiv:2503.19488). A site's number counts its element's sites in the structure's order. The gradients are calculated with harder PAW data than usual, which can change the gradients at elements other than Bi by about a tenth.", "Spin–orbit coupling is left out, which can move the gradients at and beside Bi. In our tests it moved some heavy elements' by next to nothing, and Bi's in Bi₂Se₃ by over half."], "caution": "Some of these results are doubtful; see the notes after them.", "structure": {"cell": {"a": 4.61, "b": 24.406, "c": 4.593}, "sites": [["La", "4c", 0, 0.1437, 0.25], ["Ag", "4c", 0, 0.5336, 0.25], ["Ag", "4c", 0, 0.9665, 0.25], ["Bi", "4c", 0, 0.3905, 0.25], ["Bi", "4c", 0, 0.7503, 0.25]], "relaxed_in": "r²SCAN+rVV10", "starting_structure": "a calculated one from the Alexandria database"}, "values": {"sites": {"La": {"Vzz_1e21_V_per_m2": -0.8, "asymmetry": 0.65, "isotope": "139La", "quadrupole_coupling_size_MHz": 4.01, "highest_NQR_line_MHz": 0.82}, "Ag1": {"Vzz_1e21_V_per_m2": -2.58, "asymmetry": 0.4}, "Ag2": {"Vzz_1e21_V_per_m2": 2.78, "asymmetry": 0.98}, "Bi1": {"Vzz_1e21_V_per_m2": 64.3, "asymmetry": 0.1, "Vzz_axis": "along b", "isotope": "209Bi", "quadrupole_coupling_size_MHz": 656, "highest_NQR_line_MHz": 109}, "Bi2": {"Vzz_1e21_V_per_m2": -76.7, "asymmetry": 0.02, "Vzz_axis": "along b", "isotope": "209Bi", "quadrupole_coupling_size_MHz": 782, "highest_NQR_line_MHz": 130}}}, "ground_state": {"method": "r²SCAN+rVV10", "program": "dft", "energy_above_hull_meV_per_atom": 32, "magnetic_order": "none"}, "notes_on_the_results": {"notes": ["By Löwdin's projections, Bi1's p orbital along the axis of Vzz holds 1.14 electrons, and the two across it 1.31 each on average; Bi2's p orbital along the axis of Vzz holds 1.34 electrons, and the two across it 1.00 each on average. These counts move charge from anions to cations, so they compare only between sites with like neighbours, and to about 0.03 electron. In our tests such counts followed large changes of a gradient, but not always those of about 10%.", "At La, Ag1 and Ag2, a coarser mesh of k-points may change the gradient by up to a quarter, or by 0.04 × 10²¹ V/m² where it is small.", "Where the asymmetry is near 1, Vzz's sign and axis say little."]}, "run_times": {"this_property": ["r²SCAN+rVV10 single point with electric field gradients, 2 runs (10 atoms, 800 eV cutoff): 61 s (720 k-points) and 2.2 min (1,620 k-points) on 16 vCPUs (AMD EPYC).", "r²SCAN+rVV10 single point (10 atoms, 336 k-points): 20 s on 16 vCPUs (AMD EPYC).", "Together these used 58 vCPU-minutes."]}}